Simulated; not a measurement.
{"material": "amorphous SiO₂/largely crystalline HfO₂ with an oxide layer of 75% Lu and 25% Be", "family": "dipole layers between amorphous silica and largely crystalline hafnia", "design": {"dopant": "Lu", "codopant": "Be", "share": 25}, "added_cations_1e14_per_cm2": {"Be": 1.81, "Lu": 5.44}, "method": "Learned potentials made this structure. NEP89 quenched the two films, and PET-MAD relaxed them, and then, with every mass set to 25 u, melted the middle of the stack at 5000 K, held it at 3200 K for 4.5 ps, cooled it to 1400 K in 9 ps and then to 100 K, and relaxed it. r²SCAN at 500 eV (PAW, Γ point, dipole correction) then relaxed it for up to 12 steps, towards 0.12 eV/Å. Atoms tagged 0 stayed where the potentials put them, and those tagged 2 moved as one body. The undoped stacks' and crystalline oxides' values were calculated beforehand in the DFT code, with the same PAW files. A threshold shift is the vacuum step of a blank, which is the same stack with a layer of HfO₂, less this stack's.", "check_against_measurements": "This method missed its check: for six elements, differences between mean shifts were 0.32 V off, where 0.25 was allowed and predicting no change gives 0.44. That supports a large change's direction, and not its size. The other quantities are unchecked. No measured shift was compared for Be. No measured shift was compared for Lu.", "limits": "There is no silicon channel, gate metal or fixed charge, and the layer was put at the interface by hand. The potentials have no explicit long-range electrostatics. PET-MAD's energies favour large dipoles more than r²SCAN's do, so it probably exaggerates differences between layers. The slab's free faces can set its gap. The melt's height is fixed by an assumed volume for each oxide, which the added thickness mostly repeats.", "note": "This is one small glass. Its step scatters from glass to glass by 0.6 to 1.2 V, depending on the layer, so only the mean of many is a prediction. A state's shares are as the DFT code divides it among the atoms, and another division would give other shares.", "zero_of_the_shifts": "The blank only adds HfO₂ to HfO₂, which should shift nothing, yet its vacuum step lies 0.26 ± 0.05 V from that of the stack with no layer, for an unknown cause. So the zero of these shifts is unsure by about that much, and those from the blank were mostly more negative than the measured ones. This layer's mean shift is negative from the blank and positive from the stack with no layer, so the calculation doesn't show which way it moves a threshold.", "threshold_shift_of_all_cells_V": {"mean": -0.246, "standard_error": 0.077, "cells": 128, "mean_from_the_stack_with_no_layer": 0.019}, "r2SCAN": {"vacuum_step_hafnia_less_silica_eV": -0.16, "slab_gap_eV": 4.153, "highest_filled_state_shares": {"Si": 0.0, "O": 0.94, "Hf": 0.03, "Lu": 0.02, "Be": 0.01}, "lowest_empty_state_shares": {"Si": 0.21, "O": 0.67, "Hf": 0.04, "Lu": 0.08, "Be": 0.0}, "threshold_shift_V": -1.081, "largest_force_left_eV_per_angstrom": 0.109, "dopants": {"Be": {"effective_coordination_number": 3.77, "oxygen_bond_angstrom": 1.645, "share_of_its_oxygens_on_Si": 0.14, "share_of_its_oxygens_on_Hf": 0.71}, "Lu": {"effective_coordination_number": 4.49, "oxygen_bond_angstrom": 2.17, "share_of_its_oxygens_on_Si": 0.53, "share_of_its_oxygens_on_Hf": 0.47}}, "Si_O_Si_bridges": 42, "oxygens_on_one_Si": 12, "O_O_bonds": 0}, "structure_from_the_learned_potentials": {"cell_angstrom": [10.5, 10.5, 29.0], "elements": "Si Si O O O O Si Si O Si Si Si O O Si O O O O O Si Si Si O Si Si O O Si Si O Si O O O O O Si Si O O O O O O O O O O O Si O Si O O O Si O O O Si O O O O O O O O Si Si O O O O O Hf Hf Hf O O O Hf O O O O O Hf O Hf O Hf O O O O Hf O O Hf O Hf Hf Hf O O Hf Hf O Hf O O O O O Hf O O O O O Hf Hf Hf O Hf O Hf O O O O O O Hf O O O O O Hf O Hf Lu O Lu O O O O O O O O Be Be Lu O Lu Lu O Lu", "tags": "1110111010001000001010101001111100010000111001100100101001011110011001011121111112121222212121211222122211121122221211122121211222111122222211211111111111111111111", "positions_angstrom": [[3.647, 2.591, 13.899], [8.05, 1.108, 9.361], [1.727, 5.641, 9.643], [2.651, 1.291, 7.386], [3.14, 1.021, 13.873], [6.9, 10.052, 12.096], [5.094, 6.846, 13.87], [8.625, 1.405, 6.277], [1.566, 5.878, 16.028], [2.862, 2.906, 7.317], [1.826, 6.92, 8.67], [10.411, 3.842, 6.227], [0.91, 4.328, 18.001], [6.499, 3.457, 7.55], [7.624, 4.631, 7.594], [4.256, 3.054, 6.395], [7.015, 5.874, 6.77], [8.949, 10.359, 5.854], [4.558, 8.828, 11.041], [7.37, 8.236, 5.729], [8.334, 0.337, 12.14], [3.783, 0.12, 7.424], [2.683, 4.438, 10.038], [3.461, 9.398, 6.393], [6.108, 8.697, 11.58], [7.291, 8.768, 8.935], [8.755, 1.414, 7.92], [8.08, 1.794, 12.843], [9.093, 3.058, 12.958], [7.626, 3.988, 10.496], [0.18, 2.566, 12.69], [4.88, 4.462, 11.94], [2.096, 7.242, 5.524], [6.136, 8.044, 8.045], [7.091, 1.838, 5.791], [4.455, 2.999, 12.513], [9.135, 4.276, 7.14], [0.604, 6.722, 6.011], [6.324, 7.329, 6.581], [3.176, 3.6, 8.775], [2.27, 3.485, 13.839], [9.549, 10.162, 12.972], [7.372, 2.468, 9.942], [7.843, 4.937, 9.158], [9.776, 2.42, 5.645], [7.124, 8.108, 10.417], [2.016, 8.172, 9.727], [1.421, 3.504, 6.81], [3.222, 7.095, 7.846], [8.823, 3.987, 11.621], [3.409, 7.758, 6.368], [8.639, 8.682, 7.976], [7.57, 6.158, 18.623], [4.869, 7.239, 5.86], [3.921, 7.779, 14.449], [10.0, 7.893, 5.746], [8.78, 8.806, 6.327], [2.336, 10.316, 11.108], [7.026, 10.352, 9.183], [6.397, 4.467, 11.43], [1.263, 3.86, 12.618], [9.129, 3.642, 14.474], [1.892, 3.575, 11.157], [5.224, 0.85, 7.199], [3.758, 9.966, 8.885], [0.702, 5.291, 13.011], [4.044, 4.976, 10.673], [0.204, 5.249, 5.39], [0.657, 6.54, 7.628], [3.161, 9.288, 10.212], [5.748, 2.313, 6.678], [8.976, 0.599, 10.628], [0.877, 9.495, 19.948], [3.684, 2.51, 19.756], [7.907, 2.506, 23.604], [9.913, 1.3, 15.585], [6.056, 4.124, 15.943], [4.704, 4.237, 19.455], [4.748, 7.881, 19.278], [1.399, 9.98, 16.22], [3.308, 4.29, 17.932], [2.657, 6.011, 23.598], [10.018, 7.728, 19.512], [10.348, 2.509, 23.547], [8.877, 9.452, 19.671], [7.909, 6.005, 23.599], [2.65, 9.51, 23.602], [10.302, 7.762, 21.59], [9.053, 7.758, 23.177], [3.216, 7.904, 17.744], [6.466, 9.506, 22.077], [0.964, 2.539, 19.947], [9.054, 0.755, 23.179], [9.223, 3.35, 17.292], [7.579, 4.253, 21.787], [8.318, 7.571, 18.179], [6.154, 9.496, 19.93], [3.8, 0.757, 23.177], [5.052, 0.756, 21.592], [7.582, 0.754, 21.791], [2.246, 2.518, 18.26], [5.053, 7.755, 21.59], [3.8, 7.759, 23.174], [3.803, 4.258, 23.179], [9.91, 0.731, 19.546], [3.605, 9.511, 19.697], [1.425, 9.111, 13.811], [1.217, 6.011, 22.071], [7.365, 9.575, 18.165], [0.752, 0.851, 18.09], [6.467, 6.005, 22.076], [7.58, 7.758, 21.789], [5.052, 4.257, 21.594], [10.304, 0.757, 21.591], [0.709, 7.82, 17.972], [10.349, 6.01, 23.544], [2.136, 6.099, 18.096], [8.844, 2.528, 19.771], [3.317, 0.739, 17.92], [2.33, 7.762, 21.783], [2.332, 0.761, 21.786], [5.933, 8.116, 17.678], [6.466, 2.503, 22.077], [7.443, 2.364, 18.196], [1.214, 9.511, 22.072], [6.108, 0.746, 17.984], [4.764, 0.744, 19.473], [10.344, 9.511, 23.546], [1.217, 2.51, 22.074], [2.655, 2.51, 23.603], [6.217, 2.515, 19.949], [8.855, 5.695, 19.52], [0.926, 6.044, 19.894], [3.738, 6.103, 19.539], [5.091, 9.506, 23.545], [9.054, 4.255, 23.174], [5.097, 2.506, 23.551], [5.099, 6.01, 23.55], [7.902, 9.507, 23.61], [2.331, 4.26, 21.787], [7.384, 5.506, 17.156], [10.094, 4.077, 19.456], [10.303, 4.256, 21.589], [2.052, 9.549, 18.263], [0.47, 3.999, 15.924], [6.08, 6.121, 14.985], [9.809, 9.68, 15.142], [6.086, 7.711, 12.877], [1.693, 2.361, 16.303], [6.308, 6.056, 19.664], [4.522, 5.553, 13.076], [5.798, 3.73, 17.829], [4.557, 3.134, 15.109], [9.625, 7.462, 14.965], [7.961, 9.352, 16.158], [8.821, 2.497, 15.793], [0.748, 1.087, 16.46], [3.072, 9.663, 14.992], [8.589, 0.731, 17.994], [7.725, 7.296, 15.924], [1.039, 6.938, 14.309], [7.248, 2.59, 15.999], [1.18, 0.382, 12.625]]}, "structure_after_r2SCAN": {"cell_angstrom": [10.5, 10.5, 29.0], "elements": "Si Si O O O O Si Si O Si Si Si O O Si O O O O O Si Si Si O Si Si O O Si Si O Si O O O O O Si Si O O O O O O O O O O O Si O Si O O O Si O O O Si O O O O O O O O Si Si O O O O O Hf Hf Hf O O O Hf O O O O O Hf O Hf O Hf O O O O Hf O O Hf O Hf Hf Hf O O Hf Hf O Hf O O O O O Hf O O O O O Hf Hf Hf O Hf O Hf O O O O O O Hf O O O O O Hf O Hf Lu O Lu O O O O O O O O Be Be Lu O Lu Lu O Lu", "tags": "1110111010001000001010101001111100010000111001100100101001011110011001011121111112121222212121211222122211121122221211122121211222111122222211211111111111111111111", "positions_angstrom": [[3.703, 2.551, 13.822], [8.052, 1.103, 9.362], [1.723, 5.639, 9.632], [2.651, 1.291, 7.386], [3.208, 0.985, 13.8], [6.922, 10.034, 12.084], [5.116, 6.788, 13.826], [8.625, 1.405, 6.277], [1.661, 5.815, 15.894], [2.862, 2.906, 7.317], [1.826, 6.92, 8.67], [10.411, 3.842, 6.227], [0.971, 4.287, 17.864], [6.499, 3.457, 7.55], [7.624, 4.631, 7.594], [4.256, 3.054, 6.395], [7.015, 5.874, 6.77], [8.949, 10.359, 5.854], [4.576, 8.819, 11.024], [7.37, 8.236, 5.729], [8.362, 0.312, 12.117], [3.783, 0.12, 7.424], [2.686, 4.442, 10.028], [3.461, 9.398, 6.393], [6.124, 8.682, 11.567], [7.291, 8.768, 8.935], [8.755, 1.414, 7.92], [8.109, 1.775, 12.795], [9.122, 3.041, 12.911], [7.641, 3.978, 10.482], [0.199, 2.543, 12.64], [4.896, 4.439, 11.894], [2.096, 7.242, 5.524], [6.136, 8.044, 8.045], [7.091, 1.838, 5.791], [4.478, 2.962, 12.417], [9.135, 4.276, 7.14], [0.604, 6.722, 6.011], [6.324, 7.329, 6.581], [3.176, 3.6, 8.775], [2.313, 3.431, 13.765], [9.58, 10.127, 12.927], [7.371, 2.462, 9.924], [7.843, 4.937, 9.158], [9.776, 2.42, 5.645], [7.139, 8.095, 10.403], [2.028, 8.164, 9.731], [1.421, 3.504, 6.81], [3.222, 7.095, 7.846], [8.858, 3.964, 11.572], [3.409, 7.758, 6.368], [8.639, 8.682, 7.976], [7.637, 6.094, 18.481], [4.869, 7.239, 5.86], [3.927, 7.698, 14.399], [10.0, 7.893, 5.746], [8.78, 8.806, 6.327], [2.357, 10.335, 11.068], [7.026, 10.352, 9.183], [6.42, 4.474, 11.406], [1.292, 3.818, 12.564], [9.152, 3.652, 14.402], [1.905, 3.535, 11.103], [5.224, 0.85, 7.199], [3.758, 9.966, 8.885], [0.754, 5.258, 12.93], [4.053, 4.983, 10.642], [0.204, 5.249, 5.39], [0.657, 6.54, 7.628], [3.178, 9.283, 10.211], [5.748, 2.313, 6.678], [8.991, 0.576, 10.599], [0.913, 9.438, 19.81], [3.732, 2.45, 19.621], [7.951, 2.448, 23.457], [9.996, 1.274, 15.46], [6.159, 4.062, 15.838], [4.753, 4.177, 19.317], [4.798, 7.824, 19.131], [1.445, 9.946, 16.104], [3.371, 4.23, 17.798], [2.701, 5.952, 23.451], [10.073, 7.659, 19.372], [10.393, 2.45, 23.4], [8.919, 9.382, 19.522], [7.953, 5.946, 23.452], [2.694, 9.451, 23.455], [10.346, 7.703, 21.443], [9.097, 7.699, 23.03], [3.276, 7.866, 17.593], [6.51, 9.447, 21.93], [1.008, 2.492, 19.804], [9.098, 0.696, 23.032], [9.304, 3.272, 17.178], [7.624, 4.194, 21.64], [8.392, 7.5, 18.026], [6.198, 9.435, 19.78], [3.845, 0.698, 23.03], [5.097, 0.697, 21.445], [7.626, 0.695, 21.644], [2.307, 2.464, 18.135], [5.097, 7.696, 21.443], [3.845, 7.7, 23.027], [3.847, 4.199, 23.032], [9.949, 0.663, 19.405], [3.643, 9.454, 19.564], [1.532, 9.087, 13.714], [1.261, 5.952, 21.924], [7.413, 9.501, 18.03], [0.806, 0.801, 17.965], [6.511, 5.946, 21.929], [7.625, 7.699, 21.642], [5.097, 4.198, 21.447], [10.348, 0.698, 21.444], [0.764, 7.777, 17.834], [10.394, 5.951, 23.397], [2.198, 6.043, 17.965], [8.882, 2.459, 19.63], [3.377, 0.679, 17.78], [2.375, 7.703, 21.636], [2.376, 0.702, 21.639], [5.995, 8.027, 17.544], [6.51, 2.444, 21.93], [7.482, 2.281, 18.074], [1.258, 9.452, 21.925], [6.147, 0.67, 17.83], [4.811, 0.684, 19.332], [10.389, 9.452, 23.4], [1.262, 2.451, 21.927], [2.7, 2.451, 23.456], [6.255, 2.435, 19.803], [8.909, 5.631, 19.39], [0.982, 5.994, 19.747], [3.788, 6.052, 19.39], [5.136, 9.447, 23.398], [9.098, 4.196, 23.028], [5.142, 2.447, 23.404], [5.143, 5.951, 23.403], [7.946, 9.448, 23.463], [2.376, 4.201, 21.64], [7.478, 5.428, 17.015], [10.139, 4.003, 19.308], [10.348, 4.197, 21.442], [2.101, 9.493, 18.152], [0.551, 3.942, 15.794], [6.134, 6.059, 14.89], [9.873, 9.64, 15.077], [6.094, 7.68, 12.843], [1.778, 2.301, 16.177], [6.369, 5.997, 19.512], [4.517, 5.511, 13.035], [5.858, 3.677, 17.701], [4.64, 3.091, 15.002], [9.746, 7.427, 14.852], [8.002, 9.274, 16.008], [8.91, 2.457, 15.749], [0.825, 1.044, 16.34], [3.172, 9.632, 14.956], [8.637, 0.656, 17.843], [7.833, 7.214, 15.772], [1.169, 6.918, 14.199], [7.322, 2.517, 15.886], [1.228, 0.369, 12.623]]}, "run_times": ["melt and quench of 2 cells with the learned potential PET-MAD, 64 runs (163 atoms): 2,660 to 5,688 s each on 4 vCPUs (AMD EPYC, Intel Xeon).", "r²SCAN relaxation, 128 runs (163 atoms): 134 to 571 s each on 16 vCPUs (AMD EPYC, Intel Xeon).", "HSE06 single point, 4 runs (163 atoms): 427 to 854 s each on 16 vCPUs (AMD EPYC, Intel Xeon)."]}